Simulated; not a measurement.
{"formula": "HfZrSi2", "space_group": "P2_1/m", "property": "orbital make-up of the electronic states", "method": {"name": "r²SCAN, with Löwdin's projections of the states", "program": "our DFT code", "known_error": "In our tests on 61 crystals, our DFT code and VASP agreed within 0.05 eV on a centre and 1 point on a share nine times in ten, but another choice of orbitals often changes a share by 10 to 60% of itself, and typically moves a centre by 0.1 eV, or by 0.3 for an early metal's d and 0.7 for a metal's p."}, "notes": ["Our DFT code projects the states on free atoms' orbitals, made orthogonal by Löwdin's method, and our own script averages over energy, so counts and shares are approximate.", "A shell's centre is the mean energy of the middle 80% of its filled states, over all its element's atoms, and its marks are the means around their 10% and 90% points. Its count includes its share of the bonds, so a formally empty shell has one too.", "Energies are from the Fermi level, and states are counted down to −17 eV. A shell may have gaps between its marks, so its centre is a mean and needn't be a level. Weight in a distant band can pull a mark far out, and the centre too.", "Densities of states are of both spins, and are converged to about 5%, except beside narrow peaks and in dips. Those at the Fermi level are averaged over about 0.1 eV, so beside a steep edge they take in its tail.", "The rest of the states lies in shells that aren't named, such as most elements' outer s, or in no orbital, as between the atoms. Most metals' empty p shells aren't projected on, so their neighbours' counts and shares take in part of that weight.", "These states are calculated without spin–orbit coupling, which would split Hf 5d."], "structure": {"cell": {"a": 5.271, "b": 3.784, "c": 6.936, "beta": 90.24}, "sites": [["Hf", "2e", 0.1247, 0.25, 0.3252], ["Zr", "2e", 0.3739, 0.25, 0.8236], ["Si", "2e", 0.6391, 0.25, 0.458], ["Si", "2e", 0.8628, 0.25, 0.9563]], "relaxed_in": "r²SCAN", "starting_structure": "a calculated one from the Open Quantum Materials Database"}, "values": {"filled_shells": {"Hf 5d": {"electrons_per_atom": 3.3, "centre_eV": -2.64, "lower_mark_eV": -7.1, "upper_mark_eV": -0.7}, "Zr 4d": {"electrons_per_atom": 3.3, "centre_eV": -2.48, "lower_mark_eV": -6.7, "upper_mark_eV": -0.6}, "Si 3p": {"electrons_per_atom": 2.9, "centre_eV": -3.95, "lower_mark_eV": -7.7, "upper_mark_eV": -1.8}}, "states_at_the_fermi_level_per_eV_per_atom": 0.21, "mean_states_per_eV_per_atom_in_ranges_from_the_fermi_level": {"−1.5 to 0 eV": 0.42, "−0.3 to 0 eV": 0.22, "0 to 0.3 eV": 0.24, "0 to 1.5 eV": 0.42}, "shares_at_the_fermi_level_percent": {"Zr 4d": 40, "Hf 5d": 38, "Si 3p": 14, "the rest": 8}, "states_at_the_fermi_level_per_eV_per_atom_of_its_element": {"Hf 5d": 0.32, "Zr 4d": 0.33, "Si 3p": 0.059}}, "ground_state": {"method": "r²SCAN", "program": "our DFT code", "energy_above_hull_meV_per_atom": 2, "magnetic_order": "none"}, "notes_on_the_results": {"notes": ["Within 1.5 eV of the Fermi level the density of states, per eV and atom and averaged over about 0.1 eV, is highest (0.60) at the lower end of that range. Within 1.5 eV of the Fermi level it is lowest (0.18) at −0.05 eV."]}, "run_times": {"this_property": ["Our DFT code, r²SCAN single point with density of states (8 atoms, 315 k-points, 2,210-point k-mesh for the density of states): 22 s on 16 vCPUs (AMD EPYC)."]}}